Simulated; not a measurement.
{"material": "amorphous Ni₈₅N₁₅", "nominal_atomic_percent": {"N": 15.0, "Ni": 85.0}, "how_its_cells_were_made": "The learned potential PET-MAD-S 1.6 cooled 6 melts of about 100 atoms (starting temperature 1900 to 2100 K) at 42 to 410 K/ps, with its pressure corrected to DFT's, to 45% of their starting temperature, and then to 300 K in a few ps. VASP, in r²SCAN at one k-point, with collinear spin from a ferromagnetic start, then relaxed each glass's atoms and volume at 0 K. Springs keep nitrogen atoms from pairing while a cell is hot, so a real melt might lose that nitrogen as gas. So fast a quench leaves more disorder than a real glass has, and the composition may really crystallise or unmix.", "cell": "Number 2 of 6. One cell's values scatter about the glass's.", "atoms_in_the_cell": {"N": 14, "Ni": 83}, "structure": {"method": "A learned potential's quench, relaxed in r²SCAN by VASP.", "cubic_cell_side_angstrom": 10.09, "positions_angstrom": {"N": [[3.67, 5.31, 4.5], [8.83, 4.38, 7.46], [6.12, 1.22, 4.96], [5.5, 2.17, 9.18], [2.6, 4.01, 2.02], [9.85, 3.07, 0.14], [6.11, 7.6, 3.81], [5.73, 5.01, 1.8], [3.44, 7.23, 0.26], [2.56, 8.32, 3.05], [2.08, 5.36, 7.74], [6.07, 0.74, 1.87], [9.83, 7.52, 6.43], [0.31, 6.2, 1.25]], "Ni": [[4.93, 3.99, 4.49], [1.29, 2.47, 9.46], [9.68, 7.35, 0.04], [2.51, 2.8, 5.95], [8.78, 0.47, 7.44], [8.44, 5.63, 8.75], [2.04, 9.89, 2.13], [5.99, 9.16, 2.84], [1.86, 8.11, 0.03], [6.06, 8.61, 5.34], [9.09, 5.79, 6.28], [8.94, 3.22, 6.03], [9.28, 9.12, 3.49], [0.23, 4.83, 0.0], [4.36, 9.69, 6.59], [2.73, 4.39, 0.3], [0.14, 1.22, 2.74], [2.68, 8.95, 8.05], [8.43, 2.47, 3.83], [2.62, 6.67, 3.85], [4.95, 4.86, 6.77], [1.09, 6.9, 7.6], [9.2, 1.4, 0.27], [4.95, 2.43, 7.38], [7.04, 5.01, 5.16], [0.63, 4.31, 7.53], [6.02, 1.99, 3.27], [6.28, 2.32, 0.83], [1.34, 9.16, 4.27], [1.04, 4.98, 2.4], [0.91, 7.57, 2.31], [5.91, 6.11, 8.59], [6.59, 8.81, 8.0], [2.33, 1.46, 3.86], [7.55, 0.3, 4.44], [6.97, 4.22, 2.87], [6.98, 4.9, 0.47], [7.01, 4.07, 7.58], [4.48, 3.65, 1.99], [9.0, 2.92, 8.59], [2.64, 3.94, 3.83], [7.11, 1.38, 8.83], [0.62, 10.05, 8.94], [9.14, 4.81, 4.0], [4.66, 7.4, 7.08], [2.8, 1.31, 7.94], [0.65, 1.76, 7.11], [6.28, 6.73, 2.21], [4.87, 0.37, 8.78], [4.37, 1.55, 5.09], [3.25, 6.25, 8.78], [9.84, 0.82, 5.13], [2.29, 0.44, 5.91], [4.7, 8.15, 9.4], [2.99, 3.8, 8.06], [3.89, 8.29, 1.7], [7.87, 7.08, 4.06], [5.0, 6.52, 4.82], [10.08, 9.52, 1.15], [2.73, 8.01, 5.89], [3.82, 2.26, 9.96], [3.76, 9.39, 4.07], [2.17, 2.29, 1.67], [8.49, 8.74, 5.8], [6.93, 6.79, 6.65], [8.74, 5.94, 1.92], [2.71, 0.24, 10.09], [7.92, 0.64, 2.07], [0.23, 7.06, 4.7], [5.17, 4.02, 9.21], [4.22, 0.87, 1.94], [0.6, 9.15, 6.69], [0.57, 2.98, 4.41], [8.83, 7.85, 7.98], [7.21, 7.38, 9.94], [6.63, 2.8, 5.59], [9.16, 3.4, 1.8], [8.1, 8.31, 1.73], [6.53, 0.59, 6.62], [8.36, 9.45, 9.61], [4.65, 5.93, 0.65], [2.66, 5.46, 6.03], [6.21, 9.61, 0.47]]}}, "density": {"method": "The volume that VASP's r²SCAN gave after the learned potential's quench.", "known_error": "Against 31 measured amorphous metals it was 3% high on average, and its root-mean-square error in a change was 9%.", "g_per_cm3": 8.19}}